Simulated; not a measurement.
{"formula": "NbTe4", "space_group": "P4/mcc", "property": "plasma frequency and Fermi velocity", "method": {"name": "r²SCAN+rVV10", "program": "The DFT code and BoltzTraP2 26.3.1", "known_error": "In our tests on 28 metals, its plasma frequencies missed the measured ones by 13% in the median and were mostly too high, most of all in the magnets Fe and FeSn, at 1.7 and 2.6 times the measured."}, "notes": ["BoltzTraP2 interpolated the bands from 180 irreducible k-points. The sums over the Fermi surface are at 300 K, without spin–orbit coupling. The plasma frequency is Drude's, unscreened. All electrons are taken to have one mean free path λ, which isn't calculated. Correlations that make electrons heavier are left out.", "The remaining notes are on the crystal's structure and ground state.", "A real form can lie above another if it is made at high pressure or temperature. DFT can also misrank two forms, as r²SCAN puts rutile above anatase, and hcp Co above bcc."], "structure": {"cell": {"a": 6.538, "c": 6.884}, "sites": [["Nb", "2a", 0, 0, 0.25], ["Te", "8m", 0.1425, 0.3258, 0]], "relaxed_in": "r²SCAN+rVV10", "starting_structure": "a calculated one from the Materials Project"}, "values": {"plasma_frequency_eV": 2.36, "rms_fermi_velocity_1e5_m_per_s": 4.66, "resistivity_times_mean_free_path_1e-16_ohm_m2": 42.5, "lowest_plasma_frequency_eV": 1.9, "highest_plasma_frequency_eV": 3.08, "resistivity_times_mean_free_path_along_best_axis_1e-16_ohm_m2": 22.4, "resistivity_times_mean_free_path_along_worst_axis_1e-16_ohm_m2": 77.2}, "ground_state": {"method": "r²SCAN+rVV10", "program": "dft", "energy_above_hull_meV_per_atom": 18, "magnetic_order": "none"}, "notes_on_the_results": {"notes": ["The plasma frequency is 1.90 eV in the ab plane and 3.08 along c, with a root mean square of 2.36.", "The resistivity times λ is 77.2 × 10⁻¹⁶ Ω m² in the ab plane and 22.4 along c, with a harmonic mean of 42.5.", "The remaining notes are on the crystal's structure and ground state.", "The crystal lies 18 meV per atom above another structure of this formula, one from the Materials Project in space group P4/ncc."]}, "run_times": {"this_property": ["r²SCAN+rVV10 single point with band energies, 5 runs (10 atoms, 150 k-points): from 6 s (bands at 36 k-points) to 21 s (bands at 320 k-points) on 16 vCPUs (AMD EPYC), summing to 69 s.", "BoltzTraP2, band interpolation and Boltzmann transport, 3 runs (10 atoms): from 3 s (4 bands, 36 irreducible k-points) to 4 s (4 bands, 180 irreducible k-points) on 4 vCPUs (AMD EPYC), summing to 10 s.", "Together these used 19 vCPU-minutes."]}}